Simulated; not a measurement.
{"formula": "SrAlSiH", "space_group": "P3m1", "property": "piezoelectric response", "method": {"name": "r²SCAN, from the Berry phases and stresses of strained cells, the Born charges and the vibrations at Γ, at 0 K", "program": "dft", "known_error": "In our tests of r²SCAN on three crystals like wurtzite, d₃₃ was 2 to 20% from the measured one, and a soft crystal's coefficients, or those whose electrons' and atoms' parts largely cancel, can be much further off."}, "notes": ["The H nuclei's zero-point motion is left out, and can change the response greatly where a hydrogen bond is short or a group of atoms turns easily.", "The coefficients are the independent ones of one domain, in Voigt's notation, with x along a and y in the plane of a and b. e is for a held strain, and d for a free crystal. Both change sign in the inverted crystal."], "caution": "Some of these results are doubtful; see the notes after them.", "structure": {"cell": {"a": 4.217, "c": 4.973}, "sites": [["Sr", "1a", 0, 0, 0], ["Al", "1b", "1/3", "2/3", 0.459], ["Si", "1c", "2/3", "1/3", 0.5534], ["H", "1b", "1/3", "2/3", 0.1099]], "relaxed_in": "r²SCAN", "starting_structure": "a calculated one from the Materials Project"}, "values": {"largest_longitudinal_e_C_per_m2": 0.62, "largest_longitudinal_d_pC_per_N": 8.9, "largest_shear_d_pC_per_N": 8.7, "size_of_hydrostatic_d_pC_per_N": 8.2, "largest_longitudinal_g_mV_m_per_N": 55.3, "largest_thickness_coupling_k2_percent": 3.4, "largest_shear_thickness_coupling_k2_percent": 2.4, "largest_clamped_film_e31f_C_per_m2": 0.41, "largest_harvesting_figure_GPa": 1.1, "e_C_per_m2": {"e15": 0.07, "e22": 0.3, "e31": -0.13, "e33": -0.62}, "d_pC_per_N": {"d15": -0.3, "d22": 2.8, "d31": 0.4, "d33": -8.9}, "elastic_constants_GPa": {"C11": 150, "C12": 39.7, "C13": 22.4, "C33": 71.9, "C44": 42.7, "C14": -15.2}}, "ground_state": {"method": "r²SCAN", "program": "dft", "energy_above_hull_meV_per_atom": 0, "magnetic_order": "none"}, "notes_on_the_results": {"notes": ["The longitudinal e is largest in size along c, at −0.62 C/m². Of that, +0.17 comes from the electrons with the atoms held, and −0.79 from the atoms' shifts, to which the vibration at 1286 cm⁻¹ (98% H, by kinetic energy) gives −0.46.", "A plate's most nearly longitudinal thickness vibration has a coupling k² of up to 3.4%, with the plate's normal along c. Along it, the static permittivity with the cell held is 17.6, and the stiffness against stretching is 72 GPa. A shear thickness vibration's k² is up to 2.4%, with the normal along (x, y, z) = (0.00, 0.48, 0.87). Its motion is along (x, y, z) = (0.00, −0.62, 0.78), with an e of 0.39 C/m² in size and a stiffness at zero field of 40.8 GPa. The static permittivity along that normal is 17.5.", "In a film that its substrate holds in the plane, the transverse coefficient e₃₁,f, which is the charge on its faces for a stretch in the plane, is up to 0.41 C/m² in size, with the film's normal along (x, y, z) = (0.00, −0.65, 0.76). With that normal, e₃₁,f is −0.41 C/m² for a stretch along (x, y, z) = (0.00, 0.76, 0.65), against +0.25 for one across that. Of the −0.41, +0.05 comes from the electrons with the atoms held, and −0.46 from the atoms' shifts. The harvesting figure e₃₁,f²/ε is up to 1.1 GPa, with the normal along (x, y, z) = (0.00, 0.91, 0.42), where the film's relative permittivity is 17.4.", "In size, the largest longitudinal d is 8.9 pC/N, along c. The largest voltage coefficient g of a plate with electrodes on its faces, which is d over the free crystal's permittivity, both along its normal, is 55.3 mV m/N, along c. The largest shear coefficient of any cut is 8.7 pC/N in size, with the field along (x, y, z) = (0.00, 0.64, 0.77), and the shear in a plane that contains the field. The hydrostatic coefficient, which is the polarisation that an equal pressure on all sides gives, is 8.2 pC/N in size. For a field along the polar axis, in whichever sense gives the larger result, the least of the three principal strain coefficients is −0.4 pC/N. That is no further from zero than its error of 0.8 pC/N, so its sign isn't settled.", "The remaining notes are on the crystal's structure and ground state.", "At its size, the gap in r²SCAN is typically 20 to 40% too narrow, by our tests, and can be under half the real one."]}, "run_times": {"this_property": ["r²SCAN DFPT Γ-point phonons, permittivity and Born charges with their ground state (4 atoms, 448 k-points, further k-points of its own for the field's response): 16 s on 16 vCPUs (AMD EPYC).", "r²SCAN single point with Berry-phase polarisation, 5 runs (4 atoms, 448 k-points): 8 to 11 s each on 4 vCPUs (AMD EPYC), summing to 50 s.", "Together these used 7.6 vCPU-minutes."]}}